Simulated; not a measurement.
{"formula": "SrAu2SnS4", "space_group": "I222", "property": "Seebeck coefficient against doping and temperature", "of": {"carriers": "holes"}, "method": {"name": "Boltzmann equation at a constant relaxation time, on r²SCAN's bands with spin–orbit coupling and without rVV10", "program": "The DFT code and BoltzTraP2 26.3.1", "known_error": "In our only tests with gaps over 1 eV in r²SCAN, on three oxides and TiCoSb, whose gaps reach 2.2 eV, it fell short of all 14 measured coefficients, typically by a third."}, "notes": ["BoltzTraP2 interpolated the bands from 130 k-points that symmetry leaves distinct, and misses further points near the edges by about 1 meV.", "Each mass is that of one parabolic band with as many holes and the same conductivity or Seebeck coefficient.", "The values without an axis are for grains of all orientations side by side.", "While one sign of carrier conducts, the coefficient depends on how the relaxation time changes with energy, and not on its length. The second set of values has scattering in proportion to the density of states, which in doped crystals missed measurements by more, nearly always falling short, and sometimes had the wrong sign.", "The highest power factor is sought among the dopings of 10¹⁷ to 10²¹ per cm³ that give the coefficient the carriers' own sign, and leave the Fermi level within 0.5 eV of the gap.", "Doping only moves the Fermi level in the static crystal's bands, which is crude at 10²¹ per cm³. Phonon drag and polarons are left out, and whether the crystal can be so doped or so heated isn't calculated."], "caution": "Some of these results are doubtful; see the notes after them.", "structure": {"cell": {"a": 6.514, "b": 7.61, "c": 8.038}, "sites": [["Sr", "2a", 0, 0, 0], ["Au", "4h", 0.5, 0.3048, 0], ["Sn", "2d", 0, 0.5, 0], ["S", "8k", 0.212, 0.3086, 0.83]], "relaxed_in": "r²SCAN+rVV10", "starting_structure": "a calculated one, made by putting other elements into a structure from the Materials Project or the Crystallography Open Database and relaxing it with the learned potential PET-OMat"}, "values": {"net_doping_per_cm3": [1e+18, 1e+19, 1e+20, 1e+21], "seebeck_coefficient_microvolt_per_K": {"300 K": [454, 259, 94, 19], "600 K": [540, 344, 159, 38], "900 K": [578, 394, 203, 55]}, "seebeck_coefficient_with_scattering_by_density_of_states_microvolt_per_K": {"300 K": [408, 216, 63, -1], "600 K": [492, 296, 116, -2], "900 K": [515, 342, 154, 3]}, "seebeck_coefficient_by_axis_microvolt_per_K": {"a": {"300 K": [469, 274, 106, 25], "600 K": [561, 364, 177, 49], "900 K": [575, 416, 224, 71]}, "b": {"300 K": [449, 255, 90, 18], "600 K": [534, 337, 153, 37], "900 K": [570, 387, 197, 56]}, "c": {"300 K": [454, 259, 93, 18], "600 K": [540, 342, 158, 34], "900 K": [583, 392, 201, 49]}}, "conductivity_over_relaxation_time_1e18_per_ohm_m_s": {"300 K": [0.043, 0.43, 4.2, 29], "600 K": [0.042, 0.41, 4.0, 28], "900 K": [0.04, 0.39, 3.7, 26]}, "conductivity_over_relaxation_time_by_axis_1e18_per_ohm_m_s": {"a": {"300 K": [0.015, 0.15, 1.7, 18], "600 K": [0.017, 0.17, 1.8, 17], "900 K": [0.018, 0.17, 1.8, 16]}, "b": {"300 K": [0.046, 0.46, 4.3, 26], "600 K": [0.042, 0.42, 4.0, 25], "900 K": [0.039, 0.38, 3.6, 23]}, "c": {"300 K": [0.068, 0.69, 6.6, 45], "600 K": [0.065, 0.65, 6.3, 43], "900 K": [0.062, 0.61, 5.8, 39]}}, "undoped_seebeck_coefficient_microvolt_per_K": {"600 K": -150, "900 K": -54}, "undoped_seebeck_coefficient_with_scattering_by_density_of_states_microvolt_per_K": {"600 K": -466, "900 K": -271}, "undoped_seebeck_coefficient_by_axis_microvolt_per_K": {"a": {"600 K": -644, "900 K": -409}, "b": {"600 K": -164, "900 K": -72}, "c": {"600 K": 289, "900 K": 264}}, "undoped_conductivity_over_relaxation_time_1e18_per_ohm_m_s": {"600 K": 0.00015, "900 K": 0.0072}, "undoped_conductivity_over_relaxation_time_by_axis_1e18_per_ohm_m_s": {"a": {"600 K": 0.00013, "900 K": 0.0066}, "b": {"600 K": 0.00015, "900 K": 0.0074}, "c": {"600 K": 0.00016, "900 K": 0.0078}}, "undoped_carriers_of_each_sign_per_cm3": {"600 K": 1500000000000000.0, "900 K": 8.3e+16}, "fermi_level_below_the_valence_band_top_eV": {"300 K": [-0.07, -0.01, 0.1, 0.43], "600 K": [-0.2, -0.08, 0.08, 0.42], "900 K": [-0.35, -0.17, 0.04, 0.4]}, "conductivity_mass_in_electron_masses": {"300 K": [0.65, 0.65, 0.67, 0.96], "600 K": [0.68, 0.68, 0.7, 1.0], "900 K": [0.72, 0.73, 0.75, 1.1]}, "seebeck_mass_in_electron_masses": {"300 K": [0.74, 0.73, 0.72, 0.65], "600 K": [0.72, 0.72, 0.72, 0.64], "900 K": [0.71, 0.71, 0.71, 0.62]}, "highest_power_factor_over_relaxation_time_1e10_W_per_m_K2_s": {"300 K": 4.0, "600 K": 10, "900 K": 17}, "doping_at_that_power_factor_per_cm3": {"300 K": 5e+19, "600 K": 1e+20, "900 K": 2e+20}, "seebeck_coefficient_at_that_power_factor_microvolt_per_K": {"300 K": 139, "600 K": 145, "900 K": 154}, "gap_of_these_bands_eV": 1.03}, "ground_state": {"method": "r²SCAN+rVV10", "program": "dft", "energy_above_hull_meV_per_atom": 57, "magnetic_order": "none"}, "notes_on_the_results": {"notes": ["The undoped crystal's own electrons and holes change the coefficient by 10 μV/K or more up to 10¹⁸ per cm³ at 900 K, and the second set's often at heavier doping and lower temperature too. Those values hang on the gap, and on giving electrons and holes the same relaxation time. r²SCAN usually makes a gap too narrow. HSE06 gives these bands a gap of 1.50 eV.", "The bands have a gap of 1.03 eV, against a gap of 1.09 eV without spin–orbit coupling.", "Within 0.3 eV of their top, the valence bands have maxima at the zone-boundary point k = (0, 0, 1) (one valley). Here k is in the reciprocal axes of the conventional cell. Valleys with a barrier of under 15 meV between them count as one.", "The undoped values hang on the gap, and the coefficient above all on the assumption that electrons and holes have the same relaxation time. At 600 and 900 K they hold only for a perfect crystal, since a real one's defects can outnumber so few carriers. At 300 K the gap is too wide for the sums to give them.", "The remaining notes are on the crystal's structure and ground state.", "At its size, the gap in r²SCAN+rVV10 is typically 20 to 40% too narrow, by our tests, and can be under half the real one."]}, "run_times": {"this_property": ["r²SCAN single point, 2 runs (8 atoms): 9 s (45 k-points) and 17 s (192 k-points) on 4 vCPUs (AMD EPYC).", "r²SCAN single point with band energies, 2 runs (8 atoms, 45 k-points): 8 s (bands at 8 k-points) and 20 s (bands at 51 k-points) on 4 vCPUs (AMD EPYC).", "r²SCAN+SOC single point with band energies, 3 runs (8 atoms, 45 k-points): from 13 s (bands at 38 k-points) to 26 s (bands at 86 k-points) on 16 vCPUs (Intel Xeon), summing to 55 s.", "BoltzTraP2, band interpolation and Boltzmann transport (8 atoms, 8 bands, 130 irreducible k-points): 5 s on 4 vCPUs (Intel Xeon).", "BoltzTraP2, band interpolation and search for valleys (8 atoms, 8 bands, 130 irreducible k-points): 2 s on 4 vCPUs (Intel Xeon).", "Together these used 19 vCPU-minutes."]}}